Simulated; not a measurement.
{"formula": "Tb3ONSe2", "space_group": "C2/m", "property": "point defect", "of": {"defect": "Se on O's site"}, "method": {"name": "r²SCAN supercell at one k-point, searched from several starting structures in PBEsol, relaxed in VASP, given its energies by single points in our DFT code, corrected for its size, and set against HSE06's band edges", "program": "VASP 6.6.1 for the supercells' structures, with our DFT code for their energies, our DFT code for the band edges and the permittivity, and pydefect 0.10.1 for the correction", "known_error": "This sort of defect wasn't checked systematically, but donors' levels deeper than 0.1 eV were 0.4 eV from measured ones on average, and anion vacancies' 0.6 eV; formation energies were 0.5 eV off for Schottky and Frenkel pairs, nearly all in halides, and a like calculation of neutral oxygen vacancies was 0.8 eV off. All those tests but the oxygen vacancies' had VASP's energies for the supercells, and not our DFT code's. The cells weren't relaxed again in our DFT code, which would usually change the energies only slightly."}, "notes": ["Charges from +4 to −2 were calculated, in a supercell of 56 atoms whose images lie 9.7 Å apart. There, at one mean-value k-point, away from Γ, VASP relaxed 28 defect structures with PBEsol, and then, with r²SCAN, the best at each charge that the defect held. A relaxation stops, often at its first step in the second functional, once it is predicted to gain under 4 meV more in the first or 8 meV in the second, and that gain is counted. One that runs out of steps may have up to 50 meV left. The size correction (after Kumagai and Oba) uses a static permittivity of 13.0 to 16.6 by axis.", "Aligned by the mean electrostatic potential, HSE06's valence-band top lies 0.35 eV below r²SCAN's, and its conduction-band bottom 0.13 eV above r²SCAN's, whose gap is 2.45 eV with the supercell's settings. The 4f electrons of Tb are held in the core, so any band edge, level or trapping that they would bring is left out. Unless it is said below, a deep level stays put while those edges move, so its depth changes by that edge's shift.", "A real Tb ion may take a hole itself, and turn tetravalent, so a state or level that has holes on other atoms may not be real.", "The remaining notes are on the crystal's structure and ground state.", "Tb is calculated as trivalent, with its 4f electrons held in the core, so their moment and levels are left out. Its PAW file is pslibrary's, regenerated with an added f projector that was set by agreement with VASP.", "Tb's filled 4f level can really lie above the anions' bands, and narrow the gap greatly.", "The gap in r²SCAN is usually too narrow, unless a real 4f level lies inside it."], "caution": "Some of these results are doubtful; see the notes after them.", "structure": {"cell": {"a": 15.548, "b": 3.914, "c": 9.753, "beta": 98.17}, "sites": [["Tb", "4i", 0.0476, 0, 0.2586], ["Tb", "4i", 0.1943, 0, 0.675], ["Tb", "4i", 0.3926, 0, 0.0555], ["O", "4i", 0.4627, 0, 0.8623], ["N", "4i", 0.0952, 0, 0.811], ["Se", "4i", 0.2141, 0, 0.1497], ["Se", "4i", 0.3702, 0, 0.5289]], "relaxed_in": "r²SCAN", "starting_structure": "a calculated one from the Materials Project"}, "values": {"host_band_gap_eV": 2.94, "stable_charges": [2, 0], "transition_levels": [{"charges": "+2/0", "above_valence_band_eV": 1.12, "below_conduction_band_eV": 1.82}], "formation_energy_with_fermi_level_at_valence_band_top_eV": {"+2": -0.19, "0": 2.05}, "formation_energy_with_fermi_level_in_mid_gap_eV": 2.05, "growth_for_these_energies": {"favours_the_defect": "most", "chemical_potentials_from_elements_at_0_K_eV": {"Se": -1.68, "O": -4.77}, "in_equilibrium_with": ["solid Tb₄N₂Se₃ from the Materials Project", "solid Tb₂O₂Se from the Materials Project", "solid Tb₃NSe₃ (structure by analogy)"]}, "opposite_growth": {"chemical_potentials_from_elements_at_0_K_eV": {"Se": -1.88, "O": -4.82}, "in_equilibrium_with": ["solid Tb₄N₂Se₃ from the Materials Project", "solid Tb₂O₂Se from the Materials Project", "solid TbN from the Materials Project"], "adds_to_formation_energy_eV": 0.16}}, "ground_state": {"method": "r²SCAN", "program": "our DFT code", "energy_above_hull_meV_per_atom": 2, "magnetic_order_without_4f_moments": "none"}, "notes_on_the_results": {"notes": ["The formation energies and levels are from single points in our DFT code with r²SCAN, at the same k-point, on the structures that VASP relaxed: the perfect cell's and the defect's at charges of +4, +2, +1 and 0, and also as the trapped hole distorts it. The elements' energies are our DFT code's too, as the chemical potentials are. The structures, the spins, the orbitals that decide which states count and the relaxation that follows a capture are VASP's. So are r²SCAN's own gap and band edges above. Our DFT code holds the 4f electrons of Tb in the core too, with an f projector that was set by agreement with VASP.", "The level (+2/0) takes more than one electron at once (negative U), and there the charge +1 lies 0.31 eV higher with its hole self-trapped (and its self-interaction taken out).", "At a charge of 0, it has 4 Tb at 2.61 to 2.65 Å, 1 O at 3.02 Å and 2 N at 3.14 to 3.18 Å, where O had 4 Tb at 2.28 to 2.31 Å, 1 O at 2.77 Å and 2 N at 2.94 Å. At a charge of +2, it has 1 Se at 2.60 Å and 4 Tb at 2.89 to 3.14 Å, where O had 4 Tb at 2.28 to 2.31 Å and 1 O at 2.77 Å (of which 3 Tb are now 3.22 to 5.53 Å away and 1 O is now 5.94 Å away), and lies 3.4 Å off the site, and one Se atom has moved 2.1 Å off its site, and two Se have formed a bond of 2.52 Å.", "The competing phases have Tb only as trivalent, so a real phase with another valence could raise the defect's least cost. These energies put the crystal 2 meV per atom above its competing phases of other formulas, which is within the functional's error, so it is taken as level with them, which narrows the chemical potentials' range or fixes them.", "The following capture's numbers are only for information, and aren't settled, since one of its two states is never stable. At a charge of +1 the defect can capture an electron from the conduction-band bottom, which frees 2.12 eV. The atoms then move, by 7.3 amu^½ Å in mass-weighted distance, and give 0.52 eV to phonons, so the emission peaks at 1.61 eV. Of that relaxation, 0.18 eV is the correction for the cell's size, mostly for the ions' polarisation beyond it. The motion and its forces are only those within the cell. By the forces that set off that motion, the phonons' mean energy is 32 meV, and so the Huang–Rhys factor is 16. That makes the band 0.30 eV wide at half its height in the cold, and 0.41 eV at 300 K. The two states' parabolas cross 1.2 eV up, which is the classical barrier to capture without light. Any error in HSE06's gap passes into these energies. This capture is at the level (+1/0), 0.81 eV above the valence-band top and 2.12 eV below the conduction-band bottom. That isn't among the levels above, since the state at a charge of +1 misses being stable by 0.31 eV where it comes nearest. In that state the hole traps itself. It is shared by two Se, which close from 3.26 to 3.03 Å and hold 28% and 22% of its orbital.", "Where this defect's charge is +4, an atom has left its site, or a carrier lies some way off, so the defect has no clear centre. The size correction's point charge is then put at whichever of several places, among the defect's parts, makes the correction largest. One point charge describes so extended a defect only roughly, so that energy and its levels are less sure.", "N₂ and O₂ are taken as no richer than at 1000 K and 1 bar, and all else is at 0 K. With the Fermi level near enough to the valence-band top its energy may be below zero, and if so it would form until it had pushed the Fermi level back. The supercell's shape and volume were held, and the strain around this Se reaches its images, so the formation energies may be too high or too low.", "At a charge of +2 it has moved so far that it is really an interstitial beside a vacancy. An electron that might trap itself beside it wasn't sought. Only the nearest neighbours are listed, so longer bonds may be left out. HSE06 often makes so wide a gap too narrow, by a few tenths of an eV or, in the widest, by over 2 eV, so levels may lie further from one edge or both than is given, and one just inside the true gap may be missed. The edges' error also passes into the formation energies of charged states, and of those with a shallow or localised carrier.", "At one or more charges, the potentials at the distant atoms, on which the correction for the supercell's size is aligned, disagree among themselves. So that correction is unusually uncertain there, and the values that it's likeliest to spoil aren't given.", "With two or more holes, this defect may have a lower structure than the search found, since the atoms around it can then bond or move in more ways than were tried. So the values that this is likeliest to change aren't given, and the others are for the structures that were found."]}, "run_times": {"this_property": ["Our DFT code, r²SCAN single point (14 atoms, 36 k-points): 11 s on 4 vCPUs (AMD EPYC).", "Our DFT code, HSE06 single point with band energies (14 atoms, 36 k-points, bands at 2 k-points): 2.6 min on 16 vCPUs (AMD EPYC).", "Our DFT code, r²SCAN single point with band energies (14 atoms, 81 k-points, bands at 4 k-points): 24 s on 4 vCPUs (AMD EPYC).", "Our DFT code, r²SCAN DFPT Γ-point phonons, permittivity and Born charges with their ground state (14 atoms, 60 k-points, 768-point k-mesh for the field's response in a reduced basis): 24 min on 16 vCPUs (AMD EPYC).", "pydefect, finite-size charge corrections, 32 runs: 2 to 4 s each on 4 vCPUs, summing to 81 s.", "Our DFT code, r²SCAN single point, 6 runs (56 atoms, 1 k-point): from 14 s to 43 s (spin-polarised, charged cell) on 16 vCPUs (Intel Xeon), summing to 2.4 min.", "Our DFT code, r²SCAN single point with band energies (14 atoms, 81 k-points, bands at 14 k-points): 15 s on 16 vCPUs (Intel Xeon).", "Its runs, timed or not, include those on the perfect crystal, and any on an element, but not those behind its hull of competing phases."]}}